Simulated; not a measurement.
{"formula": "Bi2MoSbO8", "space_group": "Cmmm", "property": "electric field gradients and quadrupole couplings", "method": {"name": "r²SCAN+U (U = 2.7 eV on Mo)", "program": "dft", "known_error": "In our tests on 74 crystals, none a known magnet or with a U, 83 quadrupole couplings lay typically 10% from the measured ones, but small ones can be far off, and in four salts with nearly degenerate d orbitals Fe's Mössbauer splittings were mostly 1.6 to 3 times too large."}, "notes": ["The gradients are for atoms at rest. Vzz is the tensor's principal value of largest size. A coupling is the size of eQVzz/h, for the isotope's tabulated quadrupole moment Q (Stone, IAEA, INDC(NDS)-0833, 2021, and for Bi arXiv:2503.19488). A site's number counts its element's sites in the structure's order. The gradients are calculated with harder PAW data than usual, which can change the gradients at elements other than Bi by about a tenth.", "Spin–orbit coupling is left out, which can move the gradients at and beside Bi and Sb. In our tests it moved some heavy elements' by next to nothing, and Bi's in Bi₂Se₃ by over half.", "The gradients are those of the magnetic state, whose order, uneven filling of the orbitals or slight distortion can give a site a gradient or an asymmetry that the structure's symmetry forbids. Where it makes a site's atoms differ, the largest is given. An NQR line leaves out the hyperfine field of that order, which would split it.", "The remaining notes are on the crystal's structure and ground state.", "The gap in r²SCAN+U may be too narrow, but a U on Mo or W can also open a gap in a crystal that is really a metal.", "r²SCAN+U can choose the wrong magnetic order, or give one to a crystal that really has none.", "A U can give moments to a compound with one d electron that really has none, as it does the metal SrVO₃, and VO₂, whose ions really pair."], "caution": "Some of these results are doubtful; see the notes after them.", "structure": {"cell": {"a": 7.128, "b": 7.236, "c": 6.557}, "sites": [["Bi", "4k", 0, 0, 0.2512], ["Mo", "2b", 0.5, 0, 0], ["Sb", "2c", 0.5, 0, 0.5], ["O", "4g", 0.2423, 0, 0], ["O", "4h", 0.2184, 0, 0.5], ["O", "8n", 0, 0.3266, 0.2569]], "relaxed_in": "r²SCAN+U (U = 2.7 eV on Mo)", "starting_structure": "a calculated one from the Alexandria database"}, "values": {"sites": {"Bi": {"Vzz_1e21_V_per_m2": -7.78, "asymmetry": 0.77, "Vzz_axis": "along c", "isotope": "209Bi", "quadrupole_coupling_size_MHz": 79.4, "highest_NQR_line_MHz": 12.6}, "Mo": {"Vzz_1e21_V_per_m2": -20.8, "asymmetry": 0.68, "isotope": "95Mo", "quadrupole_coupling_size_MHz": 11.0, "highest_NQR_line_MHz": 3.08}, "Sb": {"Vzz_1e21_V_per_m2": 9.08, "asymmetry": 0.87, "isotope": "121Sb", "quadrupole_coupling_size_MHz": 119, "highest_NQR_line_MHz": 32.2}, "O1": {"Vzz_1e21_V_per_m2": 1.12, "asymmetry": 0.12, "isotope": "17O", "quadrupole_coupling_size_MHz": 0.695, "highest_NQR_line_MHz": 0.208}, "O2": {"Vzz_1e21_V_per_m2": 10.4, "asymmetry": 0.62, "isotope": "17O", "quadrupole_coupling_size_MHz": 6.45, "highest_NQR_line_MHz": 1.82}, "O3": {"Vzz_1e21_V_per_m2": -9.52, "asymmetry": 0.77, "isotope": "17O", "quadrupole_coupling_size_MHz": 5.89, "highest_NQR_line_MHz": 1.62}}}, "ground_state": {"method": "r²SCAN+U", "program": "dft", "energy_above_hull_meV_per_atom": 143, "magnetic_order": "antiferromagnetic"}, "notes_on_the_results": {"notes": ["By Löwdin's projections, Bi's p orbital along the axis of Vzz holds 0.52 electrons, and the two across it 0.51 each on average. These counts move charge from anions to cations, so they compare only between sites with like neighbours, and to about 0.03 electron. In our tests an imbalance of under 0.2 electron followed the gradient poorly.", "Where the asymmetry is near 1, Vzz's sign and axis say little.", "The remaining notes are on the crystal's structure and ground state.", "The electrons with a U may settle in several states, and this is the lowest that a search found in this cell."]}, "run_times": {"this_property": ["r²SCAN+U single point with electric field gradients (24 atoms, 128 k-points, spin-polarised, 800 eV cutoff): 73 s on 16 vCPUs (AMD EPYC).", "r²SCAN+U single point (24 atoms, 128 k-points, spin-polarised): 30 s on 16 vCPUs (AMD EPYC).", "Together these used 27 vCPU-minutes."]}}